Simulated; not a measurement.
{"formula": "Sr2AgRuO6", "space_group": "R3", "property": "refractive index and optical absorption", "method": {"name": "r²SCAN by independent particles, moved to HSE06's gap, without excitons, local fields, phonons or spin–orbit coupling", "program": "dft", "known_error": "Our tests don't cover a spectrum that fails its checks."}, "notes": ["Coordinates of k are in the reciprocal axes of the conventional cell.", "The remaining notes are on the crystal's structure and ground state.", "r²SCAN can choose the wrong magnetic order, or give one to a crystal that really has none."], "caution": "Some of these results are doubtful; see the notes after them.", "values": {"refractive_index_at_589_nm": null, "onset_of_direct_absorption_at_1_per_μm_eV": null}, "structure": {"cell": {"a": 5.796, "c": 13.63}, "sites": [["Ag", "3a", 0, 0, 0], ["Sr", "3a", 0, 0, 0.2524], ["Sr", "3a", 0, 0, 0.7505], ["Ru", "3a", 0, 0, 0.5062], ["O", "9b", 0.0428, 0.6025, 0.2634], ["O", "9b", 0.1087, 0.353, 0.1032]], "relaxed_in": "r²SCAN", "starting_structure": "a calculated one from the Alexandria database"}, "ground_state": {"method": "r²SCAN", "program": "dft", "energy_above_hull_meV_per_atom": 71, "magnetic_order": "ferrimagnetic"}, "notes_on_the_results": {"notes": ["The unshifted direct gap is under 0.15 eV. The dipoles grow as one over that gap, and a shift doesn't shrink them, so the absorption near the edge can be far too high. So none of the figures in these notes is given as a value.", "Optical spectrum by independent particles, in the DFT code with r²SCAN, without excitons, local fields, phonons or spin–orbit coupling. Every transition is moved up by 0.71 eV, which makes the least direct gap 0.83 eV, as in HSE06. That is also its band gap, to within 0.02 eV.", "The transition across r²SCAN's least direct gap, at a point near k = (0.04, 0.46, 0.45), is weak: its Kane energy 2|p|²/m is 0.21 eV, as a mean over polarisations (0.07 across c and 0.49 along c). No transition at that point up to 3.0 eV higher has a mean Kane energy of 1 eV. But absorption is strong just above that gap, from transitions at other k-points, so this one doesn't describe the edge, which is given no Kane energy.", "Averaged over polarisations, absorption reaches 1 per μm (10⁴ cm⁻¹) at 0.83 eV, which is 0.02 eV above the band gap of 0.82 eV, and 10 per μm at 0.84 eV. At 589 nm (2.10 eV) it is 29 per μm.", "Up to 8 eV, the mean ε₂, smoothed by 0.1 eV, has peaks of 39 at 1.1 eV, 9.9 at 2.5 eV, 6.5 at 3.5 eV and 3.9 at 5.4 eV.", "With the ions held, the mean permittivity is 21.43 in the static limit, for a long-wave index of 4.63 and a birefringence of 0.531. At 589 nm the mean refractive index is 2.36 (2.39 across c and 2.29 along c), with a birefringence of 0.106. That photon's energy lies above the direct gap, so the index there is the real part of a complex one, and can change fast with the wavelength. The mean index rises by 0.9447 from 656 to 486 nm, for an Abbe number of 1.5, which doesn't count, since the crystal absorbs at or near those wavelengths.", "Sunlight (AM1.5G) offers 53.3 mA/cm² above the band gap of 0.82 eV, of which a film 500 nm thick on a mirror, with no reflection at its front, absorbs 52.7. With only the radiative loss of a perfect absorber with that gap, the film's efficiency would be 26.0%.", "The shift exceeds the gap that it corrects, so the strength of the absorption near the edge is uncertain. In a magnet one shift for all transitions is crude, and those within an ion's own shell, which colour many such crystals, are missing.", "HSE06 can hold up moments and open a false gap in a compound of a 4d or 5d metal that is really a metal, as many ruthenates and molybdates are.", "The remaining notes are on the crystal's structure and ground state.", "Without a U, the gap in r²SCAN of a compound with moments on an open d shell can be several times too narrow.", "The ground state leaves out spin–orbit coupling, which is strong on Ru, and can change or remove the moments, and with them the order and any gap."]}, "run_times": {"this_property": ["HSE06 single point with band energies, 4 runs (10 atoms, 4×4×4 k-mesh, spin-polarised): from 35 s (bands at 4 k-points) to 43 s (bands at 15 k-points) on 16 vCPUs (AMD EPYC), summing to 2.6 min.", "PBEsol+U single point, 6 runs (10 atoms, 3×3×3 k-mesh, spin-polarised): 6 to 13 s each on 4 vCPUs (AMD EPYC), summing to 57 s.", "PBEsol+U search for the lowest filling of the orbitals (10 atoms, 3×3×3 k-mesh, spin-polarised, light settings): 7 s on 4 vCPUs (AMD EPYC).", "r²SCAN single point with independent-particle optics (10 atoms, 7×7×7 k-mesh, 91 bands, k·p interpolation between the k-points, spin-polarised): 39 s on 16 vCPUs (AMD EPYC).", "r²SCAN single point with independent-particle optics (10 atoms, 7×7×7 k-mesh, 1 k-point for the optics, 28 empty bands, spin-polarised): 23 s on 16 vCPUs (AMD EPYC).", "Together these used 63 vCPU-minutes."]}}